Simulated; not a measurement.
{"formula": "InSb", "space_group": "F-43m", "property": "the electronic permittivity and Born charges in a chosen functional, on the same structure", "method": {"name": "the electrons' response, starting from the crystal as relaxed in r²SCAN+rVV10", "program": "our DFT code", "settings": {"functional": "r2scan"}, "as_run": ["Our DFT code calculated the response to a field by perturbation theory in r²SCAN, on the structure from r²SCAN+rVV10."], "in_general": "Perturbation theory in the chosen functional, with no U, gives the electrons' response to a uniform field, with local fields and exchange and correlation. The structure and magnetic order stay the ground state's, so a difference between functionals is the electrons' alone. Against about 20 crystals' measurements, the mean permittivity in PBEsol was typically 10% high, in r²SCAN 4% high and in HSE06 2% off, more at narrow gaps. Our DFT code, or in a repeat VASP, gives the permittivity and the Born charges, and our own scripts impose the crystal's symmetry and the charges' sum rule, and take square roots for the indices."}, "notes": ["Our DFT code calculated the response to a field by perturbation theory in r²SCAN, on the structure from r²SCAN+rVV10."], "values": {"electronic_permittivity_in_r²SCAN": null, "refractive_index_in_r²SCAN": null, "birefringence_in_r²SCAN": null}, "structure": {"cell": {"a": 6.522}, "sites": [["In", "4a", 0, 0, 0], ["Sb", "4c", 0.25, 0.25, 0.25]], "relaxed_in": "r²SCAN+rVV10", "starting_structure": "a measured one from the Crystallography Open Database"}, "notes_on_the_results": {"notes": ["This tool's values are printed only as calculated, and are too unsure to count as results. In r²SCAN the least direct gap is under 0.3 eV, which is the limit that we set for relying on the response to a field.", "Electronic permittivity ε∞, with the ions held: 16.34. Well below the gap and above the vibrations, the mean gives a refractive index of 4.043.", "Born charges in e, as means over directions: In +2.29, Sb −2.29."]}, "run_times": {"this_calculation": ["Our DFT code, r²SCAN single point (2 atoms, 8×8×8 k-mesh): 2 s on 4 vCPUs (Intel Xeon).", "Our DFT code, r²SCAN DFPT permittivity and Born charges with their ground state (2 atoms, 8×8×8 k-mesh, 10×10×10 non-uniform k-mesh for the field's response in a reduced basis): 43 s on 4 vCPUs (Intel Xeon).", "Together these used 3.0 vCPU-minutes."]}}